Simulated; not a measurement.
{"formula": "Cu2ZnGeS4", "space_group": "I-42m", "property": "orbital make-up of the electronic states", "method": {"name": "r²SCAN, with Löwdin's projections of the states", "program": "our DFT code", "known_error": "In our tests on 61 crystals, our DFT code and VASP agreed within 0.05 eV on a centre and 1 point on a share nine times in ten, but another choice of orbitals often changes a share by 10 to 60% of itself, and typically moves a centre by 0.1 eV, or by 0.3 for an early metal's d and 0.7 for a metal's p."}, "notes": ["Our DFT code projects the states on free atoms' orbitals, made orthogonal by Löwdin's method, and our own script averages over energy, so counts and shares are approximate.", "A shell's centre is the mean energy of the middle 80% of its filled states, over all its element's atoms, and its marks are the means around their 10% and 90% points. Its count includes its share of the bonds, so a formally empty shell has one too.", "In our tests against measurement (in arXiv:1505.05245 and arXiv:2007.11150), r²SCAN put the d states of Zn and Cd 1.6 to 3.2 eV too high.", "Energies are from the valence-band top, and states are counted down to −12 eV, or −17 for Zn 3d, Ge 4s, Ge 4p and S 3p. A shell may have gaps between its marks, so its centre is a mean and needn't be a level. Weight in a distant band can pull a mark far out, and the centre too.", "The shares of the highest filled and the lowest empty state are means over any states that are degenerate with them. Those within 0.3 eV can differ, since a flatter band nearby can outweigh that state.", "The rest of the states lies in shells that aren't named, such as most elements' outer s, or in no orbital, as between the atoms. At the lowest empty state it is so large that the named shells are a poor description. Most metals' empty p shells aren't projected on, so their neighbours' counts and shares take in part of that weight.", "The remaining notes are on the crystal's structure and ground state.", "r²SCAN puts Cu's and Ag's filled d levels too high, so such a compound's gap is typically 0.6 to 1.1 eV too narrow, and can close."], "values": {"filled_shells": {"Cu 3d": {"electrons_per_atom": 9.7, "centre_eV": -2.0, "lower_mark_eV": -4.1, "upper_mark_eV": -0.8}, "Zn 3d": {"electrons_per_atom": 10.0, "centre_eV": -7.51, "lower_mark_eV": -7.7, "upper_mark_eV": -6.7}, "Ge 4s": {"electrons_per_atom": 1.3, "centre_eV": -11.02, "lower_mark_eV": -15.5, "upper_mark_eV": -5.9}, "Ge 4p": {"electrons_per_atom": 2.2, "centre_eV": null, "lower_mark_eV": null, "upper_mark_eV": -2.8}, "S 3p": {"electrons_per_atom": 4.8, "centre_eV": -4.34, "lower_mark_eV": -7.0, "upper_mark_eV": -1.2}}, "shares_within_0.3_eV_of_the_valence_band_top_percent": {"Cu 3d": 49, "S 3p": 46, "Ge 4p": 1, "Zn 3d": 1, "the rest": 3}, "shares_within_0.3_eV_of_the_conduction_band_bottom_percent": {"S 3p": 36, "Ge 4s": 26, "Cu 3d": 6, "Ge 4p": 1, "the rest": 31}, "shares_of_the_highest_filled_state_percent": {"S 3p": 50, "Cu 3d": 48, "Zn 3d": 1, "the rest": 1}, "shares_of_the_lowest_empty_state_percent": {"S 3p": 23, "Ge 4s": 22, "Cu 3d": 4, "the rest": 51}}, "structure": {"cell": {"a": 5.28, "c": 10.626}, "sites": [["Cu", "4d", 0, 0.5, 0.25], ["Zn", "2a", 0, 0, 0], ["Ge", "2b", 0, 0, 0.5], ["S", "8i", 0.2422, 0.2422, 0.373]], "relaxed_in": "r²SCAN", "starting_structure": "a calculated one from the Materials Project"}, "ground_state": {"method": "r²SCAN", "program": "our DFT code", "energy_above_hull_meV_per_atom": 0, "magnetic_order": "none"}, "notes_on_the_results": {"notes": ["Part of Ge 4p lies far down, among the s bands, which pull its lower mark down to −14.3 eV, and can pull its centre too, which comes out at −7.47 eV, so neither is given as a value."]}, "run_times": {"this_property": ["Our DFT code, r²SCAN single point with density of states (8 atoms, 6×6×6 k-mesh, 12×12×12 k-mesh for the density of states): 8 s on 16 vCPUs (AMD EPYC)."]}}